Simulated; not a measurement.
{"property": "binding of a point defect to a dislocation", "host": "AlSb", "host_structure": "zinc-blende", "dislocation": "30° Shockley partial", "burgers_vector": "1/6⟨112⟩, 2.52 Å long", "line": "⟨110⟩", "glide_plane": "{111}", "core": "Al core", "form": "glide set, with its core atoms paired along the line", "defect": "interstitial Cu", "series": ["Interstitials at the 30° Shockley partial (Al core) in AlSb, by defect", "Interstitial Cu at the dislocations of AlSb, by dislocation"], "definition": "The defect's energy in the perfect crystal less that at its best place found at the core, each over the same cell without it, so that a positive value means attraction. The defect is defined by the atoms added and removed, and may take any shape. The main value has the Fermi level at the middle of each method's own gap, and on each side the charge that HSE06 makes stable there, among those found. The cores' own bands keep their filling.", "cell": "A periodic cell of 576 atoms, 17.5 Å long along the line, has two straight dislocations of opposite sign, joined by a ribbon of intrinsic stacking fault. Each lies 21 Å from the nearest other, and the cell was strained to cancel its mean stress, except along the line. The two cores are chemically unlike, and can carry opposite charges, which shifts each one's electrostatic potential. One dislocation takes the defect.", "method": "Plane-wave PAW DFT in our DFT code, at 0 K, with no vibrations or spin–orbit coupling. Every run has a cutoff of 330 eV (the middle of its fade, and below the program's default for many elements), with our DFT code's larger frozen core for Sb, and Gaussian smearing of 0.01 eV. r²SCAN relaxed the structures, at its own lattice. The values in HSE06 and a dielectric-dependent r²SCAN hybrid (9.7% exact exchange, which is 1/ε∞ in r²SCAN) are single points on those. Each supercell's energy follows our DFT code's search for lower electronic states, magnetic ones included. The reference is a perfect supercell of 576 atoms with the same length along the line. Forces are under 0.02 eV/Å, at the k-point (¼, ¼, ¼). Charged cells have Kumagai and Oba's correction, with r²SCAN's static permittivity (a mean of 11.6), and the two cells are aligned by the potential at the atoms farthest from the cores. A charge counts only where our own test finds its carriers bound to the defect, and not spread through the cell or along a core. A carrier that only a hybrid's own relaxation would trap is missed.", "search": "At the core the learned potential PET-MAD made 96 relaxations, from unlike hollows and other places and from random leaps. At each charge of the main search another learned potential relaxed 76 starts. In 64 more in all, the interstitial had changed places with a near atom. DFT relaxed 19 structures: the lowest of those, and at other charges its own lowest and some with a bond opened, and some for their likeness to the crystal's best. The perfect crystal was searched likewise, with 13 in DFT.", "known_errors": "This kind of calculation missed its small check against measurements. In Si, r²SCAN binds neutral O 44% and neutral B 90% more strongly than measured, and neutral Au 53% more weakly, though measurements average over sites. A weaker check of sites, mostly against images of nitride alloys, passed with 9 of 10: in eight cases in GaN, AlN and diamond (four from one experiment) r²SCAN puts the solute on the observed side of the core, as its size alone would, and in GaN it picks the dislocation that gathers more Al, but not the one that gathers more Mg. Binding energies in other hosts, and the charge levels, are unchecked. In 15 repeats, a cell with 1.8 times the atoms changed r²SCAN's binding by 0.025 eV (3%) on average, and by up to 0.08 eV (20%) for a charged dopant in GaAs. In 5, a longer line changed it by 0.016 eV (1%) on average. In 29 random cases, two searches from different seeds, one twice as wide and neither with exchanges of atoms, gave main values within 0.05 eV in 25. For a vacancy and an interstitial in SiC they differed by 0.6 and 0.7 eV (19 and 66%). In 6 cases the energy at some charge differed by over 0.1 eV, so the other charges and the levels are less sure. On 67 bindings in 14 semiconductors, r²SCAN in VASP differed by 0.024 eV (2%) on average, and at most by 0.18 eV (43%), for Cu in InP. That leaves out five in which VASP ended in another spin state, and those in which it gave no value. In 58 tests of r²SCAN, PBEsol and RPBE on small cells, these settings gave forces within 0.5% of those at 600 eV with the default cores.", "doubts": ["A charged defect's binding here includes the electrostatic potential of a charged line, which depends on the distance to the other core, and in a real crystal on its screening."], "charge": {"at_the_core": 1, "in_the_perfect_crystal": 1}, "binding_energy_eV": {"r²SCAN": 0.48, "HSE06": 0.48, "dielectric-dependent r²SCAN hybrid": 0.49}, "agreement": "All find attraction. They span 0.01 eV, or 2% of their mean size.", "by_charge": {"+3": {"r²SCAN at the core": "3 Al + 3 Sb at 2.54–2.69 Å, 0.0 μB, but not stable while the clean core is neutral, so the core itself may hold these carriers", "r²SCAN in the perfect crystal": "leaves holes in a band"}, "+2": {"r²SCAN at the core": "leaves holes in a band", "r²SCAN in the perfect crystal": "not calculated"}, "+1": {"r²SCAN at the core": "3 Sb + 3 Al at 2.58–2.73 Å, 0.0 μB", "r²SCAN in the perfect crystal": "3 Sb + 3 Al at 2.62 Å, 0.0 μB", "binding_eV": {"r²SCAN": 0.48, "HSE06": 0.48}}, "0": {"r²SCAN at the core": "changes the other dislocation's bonds, probably by passing carriers to it", "r²SCAN in the perfect crystal": "3 Al + 3 Sb at 2.55–2.78 Å, 1.0 μB"}, "−1": {"r²SCAN at the core": "changes the other dislocation's bonds, probably by passing carriers to it", "r²SCAN in the perfect crystal": "1 Al + 4 Sb at 2.37–2.67 Å, 0.0 μB"}, "−3": {"r²SCAN at the core": "not calculated", "r²SCAN in the perfect crystal": "leaves electrons in a band"}}, "charge_levels": {"about": "Transitions between the charges that count, in eV above the perfect crystal's valence edge, so with no shallow, hydrogen-like ones. HSE06 has only the charges that r²SCAN makes stable in or near its gap, at the core or in the crystal. The core's are given only within the window in which the clean core stays neutral, as judged by the clean array's bands and by opening a bond to trap two carriers.", "r²SCAN": {"crystal's_gap": 1.52, "in_the_perfect_crystal": {"+1/−1": 1.04}, "window": [0.14, 1.0], "at_the_core": "none found", "binding_eV_with_the_Fermi_level_at_the_window's_ends": [0.48, 0.48]}, "HSE06": {"crystal's_gap": 1.79, "in_the_perfect_crystal": {"+1/−1": 1.24}, "window": [0.28, 1.35], "at_the_core": "none found", "binding_eV_with_the_Fermi_level_at_the_window's_ends": [0.48, 0.27]}}, "by_place": {"about": "r²SCAN's binding at each unlike place that it relaxed, with the charge +1 there and in the perfect crystal.", "columns": ["x from the core's middle (Å)", "y", "the clean site's volume (% over the crystal's)", "nearest atoms", "binding (eV)"], "rows": [[0.0, -1.7, 3.0, "3 Sb + 3 Al at 2.58–2.73 Å", 0.48], [0.2, -1.8, 2.7, "3 Al + 3 Sb at 2.53–2.75 Å", 0.47], [1.0, 2.4, -1.9, "4 Al + 3 Sb at 2.50–2.94 Å", 0.4], [-1.5, 1.6, 0.4, "3 Sb + 3 Al at 2.57–2.92 Å", 0.35], [3.7, -1.9, 0.3, "3 Al + 4 Sb at 2.39–2.87 Å", 0.34], [0.8, 0.1, 2.8, "2 Al + 3 Sb at 2.50–2.86 Å", 0.32], [-0.6, 0.0, 2.5, "2 Al + 3 Sb at 2.50–2.91 Å", 0.28]]}, "structures_in_r²SCAN": {"about": "Of the main states. Atoms are given in Å from the guest, with z along the line, and at the core y normal to {111}. The crystal's nearest neighbours are 2.68 Å apart. An interstitial's clean site is the six nearest atoms of the clean cell. A Löwdin charge depends on its basis, and suits only a comparison of the two places.", "clean_core": {"period_ang": 8.74, "in_8.74_ang_of_line": {"rings_of_3_4_5_or_7_atoms": {"5": 3}, "atoms_without_their_four_usual_neighbours": {"Al bonded to 1 Al and 3 Sb": 2}}, "shortest_and_longest_bonds_ang": {"Al–Sb": [2.63, 2.77], "Al–Al": [2.62, 2.62]}, "least_and_greatest_bond_angle_deg": [86, 129]}, "at_the_core": {"ang_from_the_core's_middle": 1.7, "side": "away from the extra half-plane (stretched)", "clean_site's_Voronoi_volume_percent_over_the_crystal's": 3.0, "electron's_potential_energy_at_the_clean_site_over_the_far_atoms'_eV": 0.21, "nearest_atoms": "3 Sb + 3 Al at 2.58–2.73 Å", "host_atoms_that_moved_over_0.3_bonds": 0, "Lowdin_charge_e": 0.74, "moment_added_to_the_cell_muB": 0.0, "charge_correction_eV": 0.06, "atoms": ["Cu 0.00 0.00 0.00", "Sb 2.31 1.16 -0.08", "Al 0.05 2.30 1.20", "Sb -2.32 1.09 0.63", "Al 2.08 -1.54 -0.56", "Sb -0.57 -2.36 -1.11", "Al -1.95 -1.58 1.07", "Sb -0.52 -2.37 3.31", "Al -1.93 -1.47 -3.38", "Al -3.42 2.04 -1.65", "Al 0.10 2.27 3.81", "Sb -2.05 1.17 -3.77", "Sb 3.33 -2.48 1.62", "Al 2.06 -1.56 3.80", "Al 3.67 1.99 2.13", "Al 3.56 2.03 -2.32", "Sb 0.06 4.80 0.31"]}, "in_the_perfect_crystal": {"nearest_atoms": "3 Sb + 3 Al at 2.62 Å", "host_atoms_that_moved_over_0.3_bonds": 0, "Lowdin_charge_e": 0.74, "moment_added_to_the_cell_muB": 0.0, "charge_correction_eV": 0.06, "atoms": ["Cu 0.00 0.00 0.00", "Sb 1.94 1.37 -1.11", "Sb -1.94 1.37 1.12", "Sb -0.64 -2.28 -1.11", "Al 0.66 2.27 1.14", "Al -1.92 -1.38 1.14", "Al 1.95 -1.38 -1.09", "Sb -1.89 1.33 -3.26", "Al 0.63 2.24 -3.30", "Al -1.91 -1.34 -3.30", "Al -3.17 2.24 -1.11", "Al 1.91 -1.35 3.30", "Sb 1.91 1.33 3.31", "Sb -0.62 -2.25 3.31", "Sb 3.17 -2.25 1.12"]}}, "run_times": ["r²SCAN relaxation of the host alone in the dipole's cell, with a search for lower electronic states, in our DFT code (576 atoms): 37 s on one H100.", "a search of a defect's sites and shapes, with the learned potential PET-MAD, 2 runs (576 atoms): 221 to 389 s each on 16 vCPUs (Intel Xeon).", "r²SCAN relaxation of the defect in the dipole's cell, with a search for lower electronic states, in our DFT code, 19 runs (577 atoms): 44 to 295 s each on one H100.", "relaxations with a learned potential, and not DFT, 13 runs (577 atoms): 3 to 26 s each on one shared H100.", "r²SCAN relaxation of the host after the guest has left, in the dipole's cell, with a search for lower electronic states, in our DFT code (576 atoms): 50 s on one H100.", "HSE06 single point of the defect in the dipole's cell, with a search for lower electronic states, in our DFT code, 3 runs (577 atoms): 88 to 95 s each on one H100.", "HSE06 single point of the host alone in the dipole's cell, with a search for lower electronic states, in our DFT code (576 atoms): 66 s on one H100.", "r²SCAN relaxation of carriers that the clean core traps, in the dipole's cell, with a search for lower electronic states, in our DFT code, 2 runs (576 atoms): 34 to 206 s each on one H100.", "HSE06 single point of carriers that the clean core traps, in the dipole's cell, with a search for lower electronic states, in our DFT code (576 atoms): 61 s on one H100.", "dielectric-dependent r²SCAN hybrid single point of the defect in the dipole's cell, with a search for lower electronic states, in our DFT code (577 atoms): 97 s on one H100.", "dielectric-dependent r²SCAN hybrid single point of the host alone in the dipole's cell, with a search for lower electronic states, in our DFT code (576 atoms): 89 s on one H100.", "r²SCAN relaxation of the host alone in the perfect supercell, with a search for lower electronic states, in our DFT code (576 atoms): 31 s on one H100.", "r²SCAN relaxation of the defect in the perfect supercell, with a search for lower electronic states, in our DFT code, 13 runs (577 atoms): 45 to 68 s each on one H100.", "HSE06 single point of the defect in the perfect supercell, with a search for lower electronic states, in our DFT code, 2 runs (577 atoms): 81 to 89 s each on one H100.", "HSE06 single point of the host alone in the perfect supercell, with a search for lower electronic states, in our DFT code (576 atoms): 67 s on one H100.", "dielectric-dependent r²SCAN hybrid single point of the defect in the perfect supercell, with a search for lower electronic states, in our DFT code (577 atoms): 98 s on one H100.", "dielectric-dependent r²SCAN hybrid single point of the host alone in the perfect supercell, with a search for lower electronic states, in our DFT code (576 atoms): 93 s on one H100."]}